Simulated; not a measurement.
{"formula": "Sr2TbAlSe5", "space_group": "Cmc2_1", "property": "point defect", "of": {"defect": "Se vacancy", "site": ["Se", "4a", 0, 0.4975, 0.9148]}, "method": {"name": "HSE06 supercell at one k-point, with the atoms held where r²SCAN+rVV10 left them after a search in PBEsol, and corrected for its size", "program": "VASP 6.6.1, with our DFT code for the band gap and the permittivities, and pydefect 0.10.1 for the correction", "known_error": "Seven anion vacancies' levels were 0.5 eV from measured ones on average."}, "notes": ["Only the nearest neighbours are listed, so longer bonds may be left out.", "The remaining notes are on the crystal's structure and ground state.", "Tb is calculated as trivalent, with its 4f electrons held in the core, so their moment and levels are left out. Its PAW file is pslibrary's, regenerated with an added f projector that was set by agreement with VASP.", "The gap in r²SCAN+rVV10 is usually too narrow, but the 4f levels that are left out, above all Pr's and Tb's, can really lie inside a wide gap, and make the real one narrower still."], "caution": "Some of these results are doubtful; see the notes after them.", "values": {"host_band_gap_eV": 2.46, "stable_charges": [2, 0], "further_charges_may_be_stable": true, "transition_levels": [{"charges": "+2/0", "above_valence_band_eV": 1.37, "below_conduction_band_eV": 1.09}]}, "structure": {"cell": {"a": 4.088, "b": 18.367, "c": 12.823}, "sites": [["Sr", "4a", 0, 0.1168, 0], ["Sr", "4a", 0, 0.1248, 0.3561], ["Tb", "4a", 0, 0.2064, 0.655], ["Al", "4a", 0, 0.4425, 0.2549], ["Se", "4a", 0, 0.0423, 0.6505], ["Se", "4a", 0, 0.2941, 0.0053], ["Se", "4a", 0, 0.3166, 0.3137], ["Se", "4a", 0, 0.356, 0.6761], ["Se", "4a", 0, 0.4975, 0.9148]], "relaxed_in": "r²SCAN+rVV10", "starting_structure": "a calculated one from the Alexandria database"}, "ground_state": {"method": "r²SCAN+rVV10", "program": "our DFT code", "energy_above_hull_meV_per_atom": 8, "magnetic_order_without_4f_moments": "none"}, "notes_on_the_results": {"notes": ["Charges from +2 to 0 were calculated, in a supercell of 54 atoms whose images lie 11.0 Å apart. There, at one mean-value k-point, away from Γ, VASP relaxed eight defect structures with PBEsol, and then, with r²SCAN+rVV10, the best at each charge that the defect held. A relaxation stops, often at its first step in the second functional, once it is predicted to gain under 4 meV more in the first or 8 meV in the second, and that gain is counted. One that runs out of steps may have up to 50 meV left. The size correction (after Kumagai and Oba) uses a static permittivity of 12.5 to 13.1 by axis. Of three sites it is on the one that is lowest at a charge of +2, by 0.27 and 0.93 eV in PBEsol. Its other charges were started only there, and on another site its levels may differ. Of the five sites that Se has, only three were calculated.", "VASP then ran HSE06 on three of the defect's structures and on the perfect cell, with the atoms held. Those are the states that were stable in r²SCAN or might become so, and the hybrid hasn't tested any other charge. The valence-band top is the perfect cell's highest level, moved by r²SCAN's step from its k-point to the true top, and the gap of 2.5 eV is HSE06's by our DFT code. The 4f electrons of Tb are held in the core, so any band edge, level or trapping that they would bring is left out.", "As the Fermi level rises through the gap, the defect's charge goes from +2 to 0. (+2/0) lies 1.37 eV above the valence-band top and 1.09 eV below the conduction-band bottom. It takes more than one electron at once, but there the charge +1 lies 0.07 eV higher, so near that a negative U isn't shown. No negative state was found to be stable in the gap.", "Counting from the valence-band top, the study from r²SCAN+rVV10's energies, in the same gap, has (+2/+1) at 1.24 eV; (+1/0) at 1.30 eV.", "At a charge of +2, one Al atom nearby moves 1.2 Å away from the site, and then has 4 Se at 2.38 to 2.61 Å. At a charge of 0, its nearest Al (at first 2.33 Å away) moves about 0.5 Å inwards.", "No run was made at a negative charge, since the search stops where PBEsol shows no level of the defect's own for more electrons, so such a state isn't ruled out.", "HSE06 often makes so wide a gap too narrow, by a few tenths of an eV or, in the widest, by over 2 eV, so levels may lie further from one edge or both than is given, and one just inside the true gap may be missed."]}, "run_times": {"this_property": ["Our DFT code, r²SCAN single point, 2 runs (18 atoms): 32 s (20 k-points) and 84 s (80 k-points) on 4 vCPUs (Intel Xeon).", "Our DFT code, r²SCAN single point with band energies (18 atoms, 20 k-points, bands at 48 k-points): 29 s on 16 vCPUs (Intel Xeon).", "Our DFT code, r²SCAN single point with band energies, 2 runs (18 atoms): 26 s (20 k-points, bands at 9 k-points) and 61 s (81 k-points, bands at 4 k-points) on 4 vCPUs (Intel Xeon).", "Our DFT code, HSE06 single point (18 atoms, 20 k-points): 3.3 min on 16 vCPUs (Intel Xeon).", "Our DFT code, r²SCAN DFPT Γ-point phonons, permittivity and Born charges with their ground state (18 atoms, 40 k-points, 384-point k-mesh for the field's response in a reduced basis): 40 min on 16 vCPUs (Intel Xeon).", "pydefect, finite-size charge corrections, 10 runs: 2 to 3 s each on 4 vCPUs, summing to 21 s.", "Its runs, timed or not, include those on the perfect crystal, and the semilocal search for the defect's structures."]}}